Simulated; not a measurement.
{"formula": "Ti4ZnC2Sb", "space_group": "P-6m2", "property": "optical response and colour of a metal", "method": {"name": "r²SCAN", "program": "dft", "known_error": "In our tests on 21 metals, its reflectance near 633 nm missed the measured one by 4 percentage points in the median, but by 19 to 28 in copper, TiN and AuAl₂, and in an earlier test by 38 in VN."}, "notes": ["The spectrum is that of independent particles, without local fields or spin–orbit coupling. The free electrons' damping isn't calculated, but taken as 0.1 eV. The transitions between bands are smeared by 0.1 eV, and their lifetimes, which would smooth peaks and dips, are left out.", "A reflectance is a flat surface's at normal incidence, and the colour is that of its mirror reflection in daylight. They and ε are means over polarisations. The film is free-standing and has that mean ε, and the sunlight is AM1.5G. The sphere is far smaller than the wavelength, and a value for a range is a mean over photon energy. The dip is the lowest clear local minimum from 390 to 750 nm, and its place is only rough.", "The lowest plasmon is taken as the first energy at which ε₁ rises through zero with an ε₂ under 2, or under 5 if that zero is sharp. The strongest peak of energy loss can lie far higher. Over 8 eV ε₁ often grazes zero, so the plasmon can be many eV wide, and another zero could have counted. Its energy hasn't been tested against measurement."], "structure": {"cell": {"a": 3.139, "c": 13.407}, "sites": [["Ti", "2g", 0, 0, 0.3318], ["Ti", "2h", "1/3", "2/3", 0.1646], ["Zn", "1a", 0, 0, 0], ["C", "2i", "2/3", "1/3", 0.2478], ["Sb", "1d", "1/3", "2/3", 0.5]], "relaxed_in": "r²SCAN", "starting_structure": "a calculated one from the Open Quantum Materials Database"}, "values": {"unscreened_plasma_energy_of_free_electrons_eV": 3.68, "least_unscreened_plasma_energy_over_polarisations_eV": 1.76, "polarisation_of_plasmon_and_onset": "across c", "lowest_plasmon_eV": 15.89, "interband_onset_eV": null, "reflectance_percent": {"450 nm": 41, "550 nm": 46, "633 nm": 57, "650 nm": 59}, "permittivity_at_633_nm": {"ε1": -5.5, "ε2": 15}, "dip_in_reflectance": {"wavelength_nm": 410, "reflectance_percent": 40}, "interband_ε2": {"0.5 eV": 97, "0.75 eV": 68, "1 eV": 36, "1.25 eV": 28, "1.5 eV": 22, "2 eV": 14, "3 eV": 12, "5 eV": 11}, "plasmonic_quality_−ε1/ε2_at_633_nm": 0.36, "colour_CIELAB": {"L*": 75, "a*": 5, "b*": 7, "C*": 9}, "sunlight_absorbed_by_an_opaque_piece_percent": 42, "daylight_through_a_10_nm_film_percent": 33, "width_of_hyperbolic_range_eV": 0.0, "absorption_of_a_small_sphere_in_water_um2_per_um3": {"400 to 700 nm": 17, "700 to 1350 nm": 5.3}, "mean_interband_ε2_from_800_to_2500_nm": 46}, "ground_state": {"method": "r²SCAN", "program": "dft", "energy_above_hull_meV_per_atom": 74, "magnetic_order": "none"}, "notes_on_the_results": {"notes": ["The free electrons' plasma energy is 3.68 eV (4.3 across c and 1.8 along c). The plasmon is given for light polarised across c, where the crystal conducts best. That polarisation's ε₁ first rises through zero at 1.49 eV, but with an ε₂ of 23 that is too damped to count as a plasmon. The lowest zero that is sharp, or has little loss, is the plasmon at 15.89 eV.", "Up to 8 eV, the mean ε₂ of the transitions between bands has local peaks of 96 at 0.5 eV, 16 at 3.4 eV and 14 at 4.4 eV. For light polarised across c, the ε₂ of the transitions between bands is already over 1 at 0.3 eV, the lowest energy that is looked at, so no onset is given. A clear window, in which it stays under 1 just above the plasmon, is looked for only where the plasmon lies under 5 eV.", "At 633 nm, depending on the polarisation, it reflects 59% across c and 53% along c, a contrast of 6 points.", "The absorption of a small sphere of it in water has no strong, clear peak between 0.5 and 5 eV, but rises to 46 μm² per μm³ by 5 eV. The sphere's plasmon needs ε₁ near −3.5 and a small ε₂.", "From 4.38 eV to 5.21 eV, ε₁ is negative for one polarisation and positive for another, and that is the widest of several such stretches. But to count as hyperbolic it has to be larger in size than ε₂ in both, and no such range is 0.05 eV wide. Within that stretch it comes nearest at 4.60 eV, where ε is −3.8 + 11i across c and 4.5 + 12i along c."]}, "run_times": {"this_property": ["r²SCAN single point with independent-particle optics (8 atoms, 784 k-points, 99 bands, k·p interpolation between the k-points): 73 s on 4 vCPUs (AMD EPYC)."]}}